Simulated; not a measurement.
{"capacitor": "A film of wurtzite AlN (0001), 8 cation planes thick, at the polar bulk's lattice, between Pd(110) electrodes", "model": "It's a periodic stack at 0 K, which starts as one domain with abrupt, coherent interfaces, though the search may move their outermost anions. One slab of the electrode joins the film's top to the next image's bottom, which shorts the capacitor. The cell's area is 41.6 Å², each plane has 5 of the film's cations, and the electrodes are strained onto it. Unless a change is named, the film starts stoichiometric, in whole bilayers. Polarisation is counted from the flat, layered form's, so it points to the metal-polar face.", "method": "Plane-wave PAW DFT in VASP 6.6.1 at 520 eV, with 4 irreducible k-points, Gaussian smearing of 0.15 eV and no spin. For each face the learned potential PET-MAD proposed structures, from a basin-hopping search of the registry and the outermost atoms' places, at one orientation of the electrode. Where it found several low ones, they were ranked by three DFT steps each, in a film of 6 cation planes whose middle was held as in the bulk. The whole stack's atoms and its third cell vector were then relaxed in r²SCAN+rVV10, with PET-MAD proposing the steps. Every other method is a single point on that structure. A barrier is the distance from the Fermi level to the film's band edge, extrapolated to its outermost cations along the straight line of the electrostatic potential at its middle's atoms, whose slope is the field. In a polar (001) fluorite that line is fitted with a tail from each face, which falls to 31% a plane, so its field is the one that the middle would have without the faces' distortions. r²SCAN+rVV10's edges are those of a crystal that repeats the film's middle, on a Γ-centred mesh and without spin–orbit coupling. Each other method's edges are those, moved by its difference from r²SCAN+rVV10 in the bulk. r²SCAN+rVV10, PBEsol, LDA and RPBE, whose gaps are too small, are each self-consistent in the whole stack, as is TASK, whose gap is wider. The values with HSE06's edges keep r²SCAN+rVV10's potential and Fermi level in the stack. The polarisation is the Berry phase of the crystal that repeats the middle, and the displacement field adds the electrons' response to the film's field, by PBEsol's optical permittivity. A layer's offset is null where it lacks a fifth or more of the bulk's anions. A contact is a pair within 1.2 times the sum of its covalent radii, and isn't a bond where anions lie between two metals.", "known_errors": "These ideal interfaces miss our marks against measured ones, which are rough, oxidised and full of defects. Our 52 barriers with HSE06's edges are a mean of 0.6 eV (28%) off, counting three that we couldn't calculate as wholly wrong, and their changes between electrodes 0.47 eV (94%), with 71% of signs right. In GaN the Fermi level always came out too near the valence band, by up to 1.2 eV. In our own tests, HSE06 in the whole stack differed from its edges alone by a mean of 0.15 eV, and by up to 0.7 (25%). An electrode twice as thick moved two stacks' barriers by up to 0.07 eV (3%), and Quantum ESPRESSO matched VASP's PBEsol barriers to a mean of 0.01 eV (under 1%). The barriers' changes on switching also miss our mark. Eight are a mean of 0.7 eV (130%) from measured ones, which is worse than guessing no change. SrRuO₃'s screening length on BaTiO₃ is 2.1 and 3.4 times two measured ones. An electrode twice as thick moved two stacks' changes by 0.05 eV (14 and 10%). Faces of nearly the same energy can have very different barriers, and the search can miss a lower one. Between HfO₂, Hf₀.₅Zr₀.₅O₂ and ZrO₂ on one electrode, beyond the usual shift between those films, 30% of the barriers differed by over 0.25 eV (14% of their mean), and the worst by 2.5 eV, which can reverse the change on switching. So such a difference may come from the face that was found, and not from the film or electrode.", "numerical_checks": "The relaxation took 8 DFT points, and left a largest force of 0.020 eV/Å. A single point with spin ended with moments of up to 0.40 µB, on Pd, and an energy 0.190 eV a cell lower. A finer k-mesh moves PBEsol's barriers by up to 0.006 eV (0.1% of its gap), and the voltage across the film from -0.815 to -0.820 V (by 1%). Spin moves r²SCAN+rVV10's barriers by up to 0.024 eV (0.5% of its gap), and the voltage across the film from -0.863 to -0.890 V (by 3%).", "the_film's_bulk": {"lattice": "stress-free", "atoms_in_its_cell": 4, "that_cell's_r²SCAN+rVV10_edges_A": [3.101, 3.101, 4.968], "angles_deg": [90.0, 90.0, 120.0], "gaps_eV": {"r²SCAN+rVV10": 4.93, "PBEsol": 4.22, "LDA": 4.32, "RPBE": 4.34, "TASK": 6.01, "HSE06": 5.67}, "the_polar_phase's_r²SCAN+rVV10_polarisation_across_the_film_uC_per_cm2": 135.2, "its_PBEsol_optical_permittivity": 4.7}, "the_electrodes": {"crystal": "fcc Pd", "face": "Pd(110)", "r²SCAN+rVV10_bulk_a_b_c_A": [3.899, 3.899, 3.899], "principal_strains_to_fit_the_film_percent": [-0.6, -2.6], "atomic_planes": 7, "atoms_in_its_first_plane": {"Pd": 4}}, "on_switching": {"about": "The downward state is the upward one inverted. Each polarity has its own lowest interfaces, so these include any change in their bonding or registry, which a real electrode may not follow. The effective screening length is ε₀ times the barrier's change over the displacement field's, and is negative where that bonding outweighs the imperfect screening.", "either_electrode": {"electron_barrier_with_the_polarisation_pointing_away_less_towards_it_eV": {"r²SCAN+rVV10": 0.86, "PBEsol": 0.82, "LDA": 0.83, "RPBE": 0.82, "TASK": 0.98, "the_methods_agree_in_sign": "yes", "PBEsol_on_a_finer_k-mesh": 0.82, "r²SCAN+rVV10_with_spin": 0.89}, "r²SCAN+rVV10_effective_screening_length_A": 0.029}}, "polarised_upwards": {"outcome": "It stays polar, with 98% of the bulk's polarisation across its middle.", "between_the_outermost_cation_planes_A": 17.4, "barriers_at_the_bottom_and_top_eV": {"HSE06's edges on r²SCAN+rVV10's line-up": {"for_electrons": [3.9, 3.04], "for_holes": [1.74, 2.6]}, "r²SCAN+rVV10": {"for_electrons": [3.81, 2.95], "for_holes": [1.09, 1.95]}, "PBEsol": {"for_electrons": [3.28, 2.46], "for_holes": [0.92, 1.73]}, "LDA": {"for_electrons": [3.39, 2.56], "for_holes": [0.91, 1.74]}, "RPBE": {"for_electrons": [3.35, 2.53], "for_holes": [0.96, 1.78]}, "TASK": {"for_electrons": [4.76, 3.78], "for_holes": [1.23, 2.2]}, "PBEsol_on_a_finer_k-mesh": {"for_electrons": [3.28, 2.46], "for_holes": [0.91, 1.73]}, "r²SCAN+rVV10_with_spin": {"for_electrons": [3.83, 2.94], "for_holes": [1.07, 1.96]}}, "upward_field_in_the_film_MV_per_cm": {"r²SCAN+rVV10": -5.0, "PBEsol": -4.7, "LDA": -4.8, "RPBE": -4.7, "TASK": -5.6}, "r²SCAN+rVV10_in_the_middle": {"upward_polarisation_of_its_structure_at_no_field_uC_per_cm2": 132.6, "upward_displacement_field_uC_per_cm2": 130.6, "strain_across_the_film_percent": -0.2}, "r²SCAN+rVV10_cation_planes_from_the_bottom": {"height_A": [0.0, 2.48, 4.96, 7.44, 9.92, 12.4, 14.88, 17.4], "cations'_offset_above_their_layer's_anions_A": [0.51, 0.57, 0.57, 0.57, 0.57, 0.58, 0.57, 0.62], "that_offset_in_the_bulk_A": [0.59, 0.59, 0.59, 0.59, 0.59, 0.59, 0.59, 0.59], "states_at_the_Fermi_level_per_eV_and_cation": [0.0082, 0.0022, 0.00024, 5.5e-05, 0.00015, 0.00099, 0.0091, 0.013], "cations'_mean_Bader_charge_e": [2.39, 2.4, 2.4, 2.4, 2.4, 2.4, 2.39, 2.3]}, "r²SCAN+rVV10_interfaces": {"bottom": {"outermost_cations_to_the_electrode's_first_plane_A": 2.42, "that_plane's_buckling_A": 0.22, "outermost_non-metals'_heights_beyond_those_cations_A": {"N": [0.45, 0.51, 0.51, 0.53, 0.53]}, "contacts_from_the_film_to_the_electrode": [{"pair": "N–Pd", "per_nm2": 12.0, "shortest_and_mean_A": [2.03, 2.14]}, {"pair": "Al–Pd", "per_nm2": 19.2, "shortest_and_mean_A": [2.58, 2.95]}], "Bader_charge_of_the_electrode's_nearer_half_e_per_nm2": 1.66, "outermost_non-metals'_mean_Bader_charges_e": {"N": -2.0}, "search": "PET-MAD relaxed 192 structures, and DFT tried 3. In J/m² over the chosen one they had 0.00, 0.01, 0.29 in r²SCAN+rVV10, roughly, and 0.00, 0.02, 0.26 on PET-MAD."}, "top": {"outermost_cations_to_the_electrode's_first_plane_A": 1.99, "that_plane's_buckling_A": 0.11, "outermost_non-metals'_heights_beyond_those_cations_A": {"N": [-0.64, -0.64, -0.62, -0.62, -0.59]}, "contacts_from_the_film_to_the_electrode": [{"pair": "Al–Pd", "per_nm2": 24.0, "shortest_and_mean_A": [2.49, 2.63]}], "Bader_charge_of_the_electrode's_nearer_half_e_per_nm2": -6.14, "outermost_non-metals'_mean_Bader_charges_e": {"N": -2.34}, "search": "Of 192 structures relaxed on PET-MAD, no other was distinct and low enough to try in DFT."}}, "r²SCAN+rVV10_structure": {"formula": "N40Al40Pd28", "cell_A": [[0.0, 5.371, 0.0], [-7.752, 2.685, 0.0], [1.548, 1.277, 30.171]], "only_these_atoms_are_printed": "those from 0.7 Å inside the outermost cations' planes to 3.7 Å outside", "atoms_x_y_z_A": "Pd -2.16 0.97 -2.48; Pd -6.14 3.67 -2.48; Pd -2.36 3.65 -2.48; Pd -6.14 6.36 -2.26; N -4.67 6.25 -0.53; N -7.62 6.25 -0.53; N -1.53 0.88 -0.51; N -3.02 3.56 -0.51; N -6.15 3.57 -0.45; Al -4.58 2.65 -0.03; Al -7.71 8.03 -0.03; Al -1.44 2.67 -0.03; Al -3.10 5.36 -0.03; Al -6.15 5.34 0.12; N -6.18 5.36 16.76; N -3.01 5.36 16.76; N -7.64 2.69 16.79; N -1.55 2.69 16.79; N -4.60 2.69 16.81; Al -4.59 6.22 17.29; Al -1.47 0.89 17.36; Al -7.72 6.26 17.36; Al -6.13 3.62 17.50; Al -3.06 3.62 17.50; Pd -4.59 2.29 19.33; Pd -0.75 4.94 19.40; Pd -0.69 2.26 19.41; Pd -4.59 4.95 19.44; Pd -6.54 3.62 20.70; Pd -2.64 3.63 20.71; Pd -6.52 6.31 20.74; Pd -2.67 0.94 20.74"}}, "run_times": ["r²SCAN+rVV10 relaxation of the film's bulk crystal in VASP (4 atoms): 126 s on 32 vCPUs (AMD EPYC).", "r²SCAN+rVV10, PBEsol, LDA, RPBE, TASK band edges of the film's bulk crystal in VASP (4 atoms): 22 s on 32 vCPUs (AMD EPYC).", "HSE06 band edges of the film's bulk crystal in VASP (4 atoms): 49 s on 32 vCPUs (AMD EPYC).", "r²SCAN+rVV10 Berry phases and PBEsol optical permittivity of the film's bulk crystal in VASP (4 atoms): 206 s on 32 vCPUs (Intel Xeon).", "r²SCAN+rVV10 relaxation of an electrode's bulk crystal in VASP (4 atoms): 240 s on 16 vCPUs (AMD EPYC).", "search for an interface's structure with the learned potential PET-MAD, 2 runs (68 atoms): 262 to 296 s each on 32 vCPUs (Intel Xeon).", "first relaxation of a capacitor with the learned potential PET-MAD, 4 runs (88 to 108 atoms): 13 to 21 s each on 8 vCPUs (AMD EPYC).", "r²SCAN+rVV10 relaxation of a capacitor in VASP, with steps from PET-MAD, 4 runs (88 to 108 atoms): 777 to 2,021 s each on 32 vCPUs (AMD EPYC, Intel Xeon).", "r²SCAN+rVV10 single point of a capacitor in VASP, with Bader charges by critic2 (108 atoms): 545 s on 32 vCPUs (AMD EPYC).", "PBEsol, LDA, RPBE single points of a capacitor in VASP (108 atoms): 367 s on 32 vCPUs (Intel Xeon).", "PBEsol single point of a capacitor in VASP (108 atoms): 402 s on 32 vCPUs (Intel Xeon).", "r²SCAN+rVV10 single point of a capacitor with spin in VASP (108 atoms): 568 s on 32 vCPUs (AMD EPYC).", "TASK single point of a capacitor in VASP (108 atoms): 526 s on 32 vCPUs (Intel Xeon).", "r²SCAN+rVV10 band edges and Berry phase of a crystal that repeats the film's middle in VASP (4 atoms): 46 s on 32 vCPUs (AMD EPYC)."]}